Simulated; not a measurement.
{"formula": "CoPuO4(OH)2", "space_group": "P-1", "property": "effective masses", "method": {"name": "r²SCAN+U without spin–orbit coupling or phonons, as the bare bands' conductivity masses, averaged over each edge's carriers at 300 K", "program": "The DFT code and BoltzTraP2 26.3.1", "known_error": "We have no test on magnets or on bands as narrow as its electrons', whose masses depend strongly on the functional and the U, and whose real carriers often hop as small polarons."}, "notes": ["A carrier's mass is the harmonic mean over directions.", "The distance to the next band is the least at one k-point, among the states within 0.1 eV of the edge.", "A density-of-states mass is that of one band with both spins which would hold as many carriers.", "The moments are held in their order, which a real crystal may have lost at 300 K. Another order, even of nearly the same energy, can halve or double a heavy mass.", "These masses can depend strongly on the U, and with the same U two codes differed by a quarter in one of our tests. Real carriers in such a crystal may hop as small polarons, which are left out.", "In reality an actinide's 5f bands are much changed by spin–orbit coupling and by correlation, which are left out, so the figures for any edge that is made of them are only a rough guide.", "Coordinates of k are in the reciprocal axes of the conventional cell.", "The remaining notes are on the crystal's structure and ground state.", "A partly filled 5f shell has several states in r²SCAN, and a calculation can end in one that is up to 0.1 eV per atom above the lowest, with another gap and another ranking of the magnetic orders.", "r²SCAN puts the filled 5f levels of plutonium too high and the empty ones too low, so the real gap may be much wider than r²SCAN's, as it was by 1.5 to 2 eV in our tests of three dioxides.", "With spin–orbit coupling a gap in r²SCAN+U is usually too narrow, so it needn't be nearer the real one than the gap without.", "r²SCAN+U can choose the wrong magnetic order, or give one to a crystal that really has none."], "caution": "Some of these results are doubtful; see the notes after them.", "structure": {"cell": {"a": 4.918, "b": 4.992, "c": 5.471, "alpha": 62.69, "beta": 89.79, "gamma": 64.8}, "sites": [["Co", "1a", 0, 0, 0], ["Pu", "1f", 0.5, 0, 0.5], ["O", "2i", 0.0664, 0.5471, 0.2275], ["O", "2i", 0.2621, 0.8555, 0.7429], ["O", "2i", 0.3781, 0.8759, 0.26], ["H", "2i", 0.1208, 0.4726, 0.7833]], "relaxed_in": "r²SCAN+U (U = 2.3 eV on Co)", "starting_structure": "a calculated one from the Alexandria database"}, "values": {"electron_mass_mₑ": 3.8, "electron_masses_by_direction_mₑ": {"at 17° from b": 1.9, "at 11° from c": 4.0, "at 4° from the normal to the bc plane": 47}, "electron_density_of_states_mass_mₑ": 3.4, "effective_density_of_conduction_states_at_300_K_per_cm3": 1.6e+20, "conduction_bottom_at": "zone-boundary point k = (0.5, 0, 0)", "distance_to_the_next_conduction_band_of_its_spin_eV": 0.18, "distance_to_the_conduction_bottom_of_the_other_spin_eV": 0.57, "hole_mass_mₑ": 2.7, "hole_masses_by_direction_mₑ": {"at 16° from the normal to the ac plane": 1.4, "at 15° from c": 3.9, "at 16° from a": 5.8}, "hole_density_of_states_mass_mₑ": 3.5, "effective_density_of_valence_states_at_300_K_per_cm3": 1.6e+20, "valence_top_at": "near k = (0.2, −0.08, 0.2)", "distance_to_the_next_valence_band_of_its_spin_eV": 0.16, "distance_to_the_valence_top_of_the_other_spin_eV": 0.06}, "ground_state": {"method": "r²SCAN+U", "program": "dft", "energy_above_hull_meV_per_atom": 110, "magnetic_order": "ferromagnetic", "kind_of_order_is_decided_in_this_method": false}, "notes_on_the_results": {"notes": ["The gap of these bands, 1.26 eV, is well under HSE06's, 2.65, so their edges may be other states than the real ones, or have other shapes.", "The remaining notes are on the crystal's structure and ground state.", "The ground state's moments on plutonium are the spins alone, without the orbital moments that spin–orbit coupling brings. The real moments on plutonium, and their order, may be quite different, or they may vanish."]}, "run_times": {"this_property": ["r²SCAN+U single point with band energies, 6 runs (10 atoms, 392 k-points, spin-polarised): from 15 s (bands at 1 k-point) to 46 s (bands at 269 k-points) on 16 vCPUs, summing to 2.8 min.", "BoltzTraP2, band interpolation and Boltzmann transport (10 atoms, 7 bands, 805 irreducible k-points): 25 s on 4 vCPUs (AMD EPYC).", "Together these used 46 vCPU-minutes."]}}